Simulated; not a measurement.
{"formula": "Au2HfIn", "space_group": "Fm-3m", "property": "relaxed structure and formation energy", "method": {"name": "r²SCAN", "program": "our DFT code", "known_error": "On alloys and other crystals with few anions or none in our tests, it missed measured formation enthalpies by 0.05 eV per atom and volumes by 1.5% on average."}, "notes": ["A learned potential took the relaxation's first steps, and DFT finished it. No distortion of lower symmetry was looked for, except any that an order of spins or orbitals brings, so the crystal may be unstable against one.", "The values with spin–orbit coupling rest on a further run, with no atom moved. All the others leave it out. In our tests on six compounds, our DFT code and VASP differed by 0.01 eV per atom on average in the coupling's effect on the formation energy.", "The hull is built from a list of measured and predicted phases of these elements, in the same method. Most of those were relaxed by a learned potential and then loosely by DFT, which in a few left the potential's cell as it was.", "In our tests the cohesive energies of 22 transition metals missed by 0.4 eV per atom on average, and a compound carries its elements' errors in proportion.", "The states at the Fermi level are averaged over about 0.1 eV.", "The formation energy is relative to fcc Au, hcp Hf and tetragonal In.", "Our list of phases has no other structure of this formula, so none was compared."], "structure": {"cell": {"a": 6.736}, "sites": [["Au", "8c", 0.25, 0.25, 0.25], ["Hf", "4a", 0, 0, 0], ["In", "4b", 0.5, 0.5, 0.5]], "relaxed_in": "r²SCAN", "before_relaxation": {"source": "a calculated one from the Materials Project", "space_group": "Fm-3m", "cell": {"a": 6.8}, "sites": [["Au", "8c", 0.25, 0.25, 0.25], ["Hf", "4a", 0, 0, 0], ["In", "4b", 0.5, 0.5, 0.5]]}}, "values": {"formation_energy_eV_per_atom": -0.438, "energy_above_hull_meV_per_atom": 66, "cohesive_energy_eV_per_atom": 4.34, "band_gap_eV": 0.0, "states_at_fermi_level_per_eV_per_atom": 0.27, "unenhanced_sommerfeld_coefficient_mJ_per_K2_per_mol_of_atoms": 0.64, "density_g_per_cm3": 14.93, "volume_Å3_per_atom": 19.1, "magnetic_order": "none", "formation_energy_with_spin_orbit_eV_per_atom": -0.457, "band_gap_with_spin_orbit_eV": 0.0, "states_at_fermi_level_with_spin_orbit_per_eV_per_atom": 0.28, "dimensions_of_bonding": 3, "is_polar": false, "nearest_neighbours_Å": {"Au–Hf": 2.92, "Au–In": 2.92}, "neighbours": {"Au": "4 Hf at 2.92 Å, 4 In at 2.92 Å and 6 Au at 3.37 Å", "Hf": "8 Au at 2.92 Å and 6 In at 3.37 Å", "In": "8 Au at 2.92 Å and 6 Hf at 3.37 Å"}, "lowest_mixture_of_other_formulas": [{"formula": "HfAu2", "space_group": "I4/mmm", "share_of_atoms": 0.5, "formation_energy_eV_per_atom": -0.596, "structure_is_from": "the Materials Project"}, {"formula": "AuIn2", "space_group": "Fm-3m", "share_of_atoms": 0.25, "formation_energy_eV_per_atom": -0.312, "structure_is_from": "the Materials Project"}, {"formula": "HfAuIn", "space_group": "F-43m", "share_of_atoms": 0.25, "formation_energy_eV_per_atom": -0.514, "structure_is_by_analogy": true}], "energy_above_that_mixture_meV_per_atom": 66}, "measured": ["Measured: volume 17.28 Å³/atom (diffraction)."], "notes_on_the_results": {"notes": ["The relaxed crystal is itself among the listed phases, one from the Materials Project, and the Materials Project or the COD lists a sample in its space group.", "No lower state came from starting with parallel spins."]}, "run_times": {"relaxation_and_ground_state": ["Our DFT code, r²SCAN single point, 4 runs (4 atoms): from 3 s (432 k-points, light settings) to 6 s (432 k-points, spin-polarised, light settings) on 4 vCPUs (AMD EPYC), summing to 18 s.", "Our DFT code, r²SCAN relaxation, 2 runs (4 atoms, 4 steps): 8 s (8×8×8 k-mesh) and 22 s (14×14×14 k-mesh) on 4 vCPUs (AMD EPYC).", "Our DFT code, r²SCAN single point with band energies (4 atoms, 8×8×8 k-mesh, bands at 108 k-points): 5 s on 4 vCPUs (AMD EPYC).", "Our DFT code, r²SCAN single point with density of states (4 atoms, 12×12×12 k-mesh): 7 s on 4 vCPUs (AMD EPYC).", "Our DFT code, r²SCAN+SOC single point with density of states (4 atoms, 12×12×12 k-mesh): 24 s on 16 vCPUs (Intel Xeon).", "Together these used 10 vCPU-minutes."]}}